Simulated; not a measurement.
{"formula": "CuPdRh2O6", "space_group": "Cmmm", "property": "orbital make-up of the electronic states", "method": {"name": "r²SCAN+U (U = 3 eV on Cu), with Löwdin's projections of the states", "program": "our DFT code", "known_error": "In our tests on eleven compounds of Cr to Ni, VASP's U, which acts on other orbitals than our DFT code's, gave the d states 1 to 9 points more of the valence edge, in one made the lowest empty state another band's, and moved the d states' centre up by up to 0.4 eV and the anion's p down by up to 0.6 in the five where those were compared, while another choice of orbitals often changes a share by 10 to 60% of itself."}, "notes": ["Our DFT code projects the states on free atoms' orbitals, made orthogonal by Löwdin's method, and our own script averages over energy, so counts and shares are approximate.", "A shell's centre is the mean energy of the middle 80% of its filled states, over all its element's atoms, and its marks are the means around their 10% and 90% points. Its count includes its share of the bonds, so a formally empty shell has one too.", "What a shell has below the lowest energy that is counted, as in the 2s bands of N, O and F, is left out, so its count can be short.", "Energies are from the Fermi level, and states are counted down to −12 eV. A shell may have gaps between its marks, so its centre is a mean and needn't be a level. Weight in a distant band can pull a mark far out, and the centre too.", "The U lowers the filled states of the shell that it acts on and raises the empty ones, so these figures depend on its size.", "Densities of states are of both spins, and are converged to about 5%, except beside narrow peaks and in dips. Those at the Fermi level are averaged over about 0.1 eV, so beside a steep edge they take in its tail.", "The rest of the states lies in shells that aren't named, such as most elements' outer s, or in no orbital, as between the atoms. Most metals' empty p shells aren't projected on, so their neighbours' counts and shares take in part of that weight.", "The remaining notes are on the crystal's structure and ground state.", "r²SCAN+U can choose the wrong magnetic order, or give one to a crystal that really has none."], "caution": "The crystal's structure or ground state is in some doubt; see the notes after the results.", "structure": {"cell": {"a": 7.219, "b": 9.923, "c": 3.063}, "sites": [["Cu", "2a", 0, 0, 0], ["Pd", "2b", 0.5, 0, 0], ["Rh", "4f", 0.25, 0.25, 0.5], ["O", "4j", 0, 0.1422, 0.5], ["O", "8p", 0.1885, 0.3629, 0]], "relaxed_in": "r²SCAN+U (U = 3 eV on Cu)", "starting_structure": "a calculated one from the Open Quantum Materials Database"}, "values": {"filled_shells": {"Cu 3d": {"electrons_per_atom": 9.3, "centre_eV": -3.79, "lower_mark_eV": -5.8, "upper_mark_eV": -2.3}, "Pd 4d": {"electrons_per_atom": 8.3, "centre_eV": -3.07, "lower_mark_eV": -6.9, "upper_mark_eV": -0.9}, "Rh 4d": {"electrons_per_atom": 7.0, "centre_eV": -3.09, "lower_mark_eV": -7.0, "upper_mark_eV": -0.6}, "O 2p": {"electrons_per_atom": 4.9, "centre_eV": -4.33, "lower_mark_eV": -7.1, "upper_mark_eV": -1.1}}, "states_at_the_fermi_level_per_eV_per_atom": 0.26, "mean_states_per_eV_per_atom_in_ranges_from_the_fermi_level": {"−1.5 to 0 eV": 0.75, "−0.3 to 0 eV": 0.32, "0 to 0.3 eV": 0.39, "0 to 1.5 eV": 0.19}, "shares_at_the_fermi_level_percent": {"Rh 4d": 45, "O 2p": 41, "Pd 4d": 10, "Cu 3d": 1, "the rest": 3}, "states_at_the_fermi_level_per_eV_per_atom_of_its_element": {"Cu 3d": 0.03, "Pd 4d": 0.26, "Rh 4d": 0.59, "O 2p": 0.18}}, "ground_state": {"method": "r²SCAN+U", "program": "our DFT code", "energy_above_hull_meV_per_atom": 83, "magnetic_order": "ferromagnetic", "kind_of_order_is_decided_in_this_method": false}, "notes_on_the_results": {"notes": ["Within 1.5 eV of the Fermi level the density of states, per eV and atom and averaged over about 0.1 eV, is highest (1.10) at −1.45 eV. Within 1.5 eV of the Fermi level it is lowest (0.095) at +0.85 eV.", "The remaining notes are on the crystal's structure and ground state.", "The magnetic order is undecided, since the lowest states are too close to rank with confidence.", "The electrons with a U may settle in several states, and this is the lowest that a search found in this cell.", "The crystal comes out as a metal with its U, which suits insulators: a U favours moments, and an order of charges or orbitals that would open a gap can be missed.", "The ground state leaves out spin–orbit coupling, which is strong on Rh, and can change or remove the moments, and with them the order and any gap."]}, "run_times": {"this_property": ["Our DFT code, r²SCAN+U single point with density of states (10 atoms, 432 k-points, 2,541-point k-mesh for the density of states, spin-polarised): 50 s on 16 vCPUs (AMD EPYC)."]}}